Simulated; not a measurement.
{"formula": "Ag2FeInO4", "space_group": "P-3m1", "property": "magnetocrystalline anisotropy and orbital moments", "method": {"name": "r²SCAN with spin–orbit coupling, in the projected form, by second variation", "program": "dft", "known_error": "On insulators with first-row d³ or high-spin d⁵ ions in our tests, it missed the measured anisotropy by up to 0.35 meV per magnetic atom. On eight of those in the DFT code, second variation missed by up to 0.13 meV, which was half of that crystal's measured value, and gave the wrong sign for one with a tiny anisotropy. r²SCAN has no unique form for spins that can tilt. On 60 random magnets with small cells, in the DFT code but with older PAW data and coarser k-meshes, the spin–orbit part in its multicollinear form, which we trust less, differed from the projected form's by a median of 21%, and had the other sign for 6. In the projected form, second variation came within 10% of self-consistent runs for 56 of the 58 of those that had both."}, "notes": ["These values belong to the calculated collinear order, which may well not be the real one, and another order would have others.", "The anisotropy is for 0 K, and includes the dipolar energy. We haven't tested the orbital moments against measurements.", "An element's sites are numbered as they come in the structure.", "The remaining notes are on the crystal's structure and ground state.", "In our tests on oxides, the gap in r²SCAN with a U missed measured ones by 0.5 eV on average, and was about as often too wide as too narrow.", "r²SCAN+U can choose the wrong magnetic order, or give one to a crystal that really has none."], "caution": "The crystal's structure or ground state is in some doubt; see the notes after the results.", "values": {"anisotropy_constant_MJ_per_m3": 0.34, "anisotropy_energy_meV_per_magnetic_atom": 0.23, "easy_axis": "[0.09 0.17 1]", "hard_axis": "a", "direction_is_clear_of_the_known_error": false, "orbital_moments_μB": {"spins along [0.09 0.17 1]": {"Fe": 0.021}, "spins along [0.50 1 −0.01]": {"Fe": 0.016}}}, "structure": {"cell": {"a": 3.168, "c": 12.535}, "sites": [["Ag", "2d", "1/3", "2/3", 0.2431], ["Fe", "1a", 0, 0, 0], ["In", "1b", 0, 0, 0.5], ["O", "2d", "1/3", "2/3", 0.0772], ["O", "2d", "1/3", "2/3", 0.4097]], "relaxed_in": "r²SCAN+U (U = 2.5 eV on Fe)", "starting_structure": "a calculated one from the Open Quantum Materials Database"}, "ground_state": {"method": "r²SCAN+U", "program": "dft", "energy_above_hull_meV_per_atom": 28, "magnetic_order": "antiferromagnetic"}, "notes_on_the_results": {"notes": ["In the calculated order, spins are opposed in 2/3 of the Fe–Fe pairs at 3.17 Å. The real crystal's pattern can be another.", "Spin–orbit coupling is added to the collinear state by second variation. In r²SCAN the spin moments within atomic spheres are Fe ±3.93, O1 ±0.10 μB. This calculation leaves out the U, so its moments and gap differ from the ground state's. Without spin–orbit coupling, and on a rough k-mesh, the gap is about 0.9 eV.", "The easiest direction comes out as [0.09 0.17 1]. Spins along [0.50 1 −0.01] cost 0.230 meV per magnetic atom more, and along a, the hardest, 0.319. The barrier between the first two is K = 0.339 MJ/m³. In our tests on insulators semilocal functionals have missed by as much as this K, so which direction is easiest is in some doubt. The order has less symmetry than the crystal, and this is for the domain whose spins are reversed by the shortest step along [110] and kept by that along a.", "In meV per magnetic atom, the energy along [0.50 1 −0.01] less that along [0.09 0.17 1] is made of +0.248 from spin–orbit coupling in second variation and −0.018 from the dipolar fields between the atoms (without a sample's shape). Half the change in each element's spin–orbit energy is Ag +0.126, Fe +0.104, In −0.001, O +0.017. That splits what two elements cause together equally between them, and would add up to the first part if second order were exact.", "Orbital moments are means over a site's atoms, projected on orthogonalised (Löwdin) atomic orbitals, in second variation, and positive where parallel to the atom's spin.", "The dipolar part is summed over the spin density of the run without spin–orbit coupling. It leaves out each atom's field on itself, taking an atom to be all the points that lie nearest to it. With touching spheres as the atoms, it would be −0.008 meV per magnetic atom, in place of −0.018.", "In its projected form, r²SCAN sees the spin density only along the direction that is being tested, so a tilt of the spins away from that direction has no exchange field.", "The finest k-mesh has 336 points, with a smearing of 0.05 eV. The directions are compared by their free energies at that smearing. The PAW data and the cutoff, of 594 eV, are the defaults of the DFT code.", "The remaining notes are on the crystal's structure and ground state.", "In its magnetic order, a distortion shifts atoms by up to 0.01 Å, which is averaged out in the structure that is given."]}, "run_times": {"this_property": ["r²SCAN single point, 2 runs (32 atoms, spin-polarised): 29 s (25 k-points) and 42 s (42 k-points) on 8 vCPUs (Intel Xeon).", "NumPy and SciPy, dipolar sum over the spin density: 25 s on 8 vCPUs (Intel Xeon).", "r²SCAN single point with force-theorem magnetic anisotropy, continued from the converged state, 2 runs (32 atoms, 42 k-points, spin-polarised): 2.6 min and 8.2 min (336-point k-mesh for the non-self-consistent bands) on 8 vCPUs (Intel Xeon).", "Together these used 99 vCPU-minutes."]}}